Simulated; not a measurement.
{"molecule": "SnH2(AsH3)", "what": "The cross section and rate for the ionisation of (arsine)dihydridotin by electrons, with its polarisability, in the gas", "formula": "H5AsSn", "ligands": {"AsH3": "arsine"}, "about": "Each species is calculated as one molecule in vacuum, in its lowest form found. Molecules are chosen to fill series, and some have never been made.", "series": ["The ions of MH2(AsH3), in the gas", "The ions of SnH2L (L neutral), in the gas"], "method": {"structure": "The lowest form found of the neutral, a singlet, from starts that the learned potential OrbMol-v2 proposed. It was relaxed in ωB97X-D3(BJ), in PySCF.", "cross_section": "The binary-encounter-Bethe (BEB) model of Kim and Rudd (Phys. Rev. A 50, 3954), a formula with no fitted constant, on the binding and kinetic energies of Hartree–Fock orbitals from PySCF 2.15.1. Those are in def2-TZVP. The level with the largest share (94%) of the orbital that ωB97X-D3(BJ)'s ion lacks is moved to ωB97M-V's vertical ionisation energy, as is any that lies above that, and the others keep Hartree–Fock's energies, which are often too deep. The rates depend strongly on those levels, so they're rougher than the peak. It's the total over all the ions that a collision gives, but leaves out excitation followed by autoionisation. Orbitals of like energies are listed together. Atoms beyond Ne have that basis uncontracted, and SBKJC core potentials, after Huo and Kim (Chem. Phys. Lett. 319, 576). Ionisation from those cores is left out.", "on_G₀W₀'s_levels": "The same sum, on ωB97X-D3(BJ)'s orbitals in that basis, with their binding energies from PySCF's G₀W₀ (density-fitted, by analytic continuation), and with no level moved. Each estimates a band of the photoelectron spectrum, without spin–orbit coupling, though beyond about 20 eV a real band often breaks up into satellites. Levels that DFT puts deeper than 40 eV only keep DFT's energies, and are marked so. A level's make-up is Löwdin's, in the free atoms' orbitals.", "dipole_and_polarisability": "ωB97M-V without its VV10 term, in PySCF, with all electrons in x2c-TZVPPall and diffuse functions. The polarisability is the electronic part alone, from the dipole in small static fields."}, "checks_against_measurements": ["On 13 measured peak cross sections of main-group molecules (etchants, CO2 and halides of Si, Ga, Ge and Sn), BEB on Hartree–Fock's levels is off by a mean of 1.54 Å² (20.6%), and it misses the limits that were set beforehand (20% in values, 50% in their differences, and 85% of those with the right sign). Its mean signed error is -9.8%, and its largest is 3.71 Å². Its differences between related molecules are 38% off, and 10 of the 11 that are clearly not zero have the right sign. On those 13, BEB on G₀W₀'s levels is off by 22.7%, and misses the limits too. On 7 more (alcohols, oxides of nitrogen and C2H2), which are too few to judge, the two are off by 12.5% and 20.6%, or 16.1% and 19.5% with a rough value for SiMe4.", "The rates, and the cross sections away from the peak, aren't checked.", "On 240 measured photoelectron bands up to 20 eV, of 50 small closed-shell molecules with no metal (matched in order), G₀W₀ is off by a mean of 0.24 eV (1.6%) and at most 1.0 eV, which passes the limit of 3% that was set beforehand. On 58 measured first bands of closed shells, many with heavy atoms, G₀W₀ is off by a mean of 0.15 eV (1.3%) and at most 0.5 eV, which passes the limit of 3% that was set beforehand. Radicals' aren't checked.", "On 16 measured polarisabilities (of hydrides, halides, three metallocenes and OsO4), ωB97M-V is off by a mean of 0.31 Å³ (3.6%), which passes the limit of 6% that was set beforehand, as do its trends. It had no case like this one, so this counts as unchecked."], "vertical_ionisation_energy_eV": {"ωB97M-V": 8.04, "PBE0-D3(BJ)": 7.96, "r²SCAN-D4": 7.96, "B2GP-PLYP-D3(BJ)": 8.04, "CCSD(T)": 8.07}, "Hartree–Fock_orbitals_[binding_eV,kinetic_eV,electrons]": [[7.9, 9.3, 2, "moved to the ionisation energy"], [10.7, 11.9, 2], [11.3, 13.6, 2], [14.9, 14.9, 4], [16.8, 8.1, 2], [24.3, 9.6, 2]], "BEB_cross_section_Å²": {"10 eV": 0.817, "12 eV": 1.87, "15 eV": 3.64, "20 eV": 6.41, "30 eV": 9.46, "50 eV": 10.9, "70 eV": 10.6, "100 eV": 9.54, "200 eV": 6.8, "500 eV": 3.68, "1000 eV": 2.16}, "its_peak": {"eV": 52, "Å²": 10.9}, "BEB_rate_coefficient_for_Maxwellian_electrons_m³_per_s": {"kT = 2 eV": {"value": 9.6e-16, "with_the_methods'_highest_and_lowest_ionisation_energies": [9.4e-16, 1e-15]}, "kT = 3 eV": {"value": 5.5e-15, "with_the_methods'_highest_and_lowest_ionisation_energies": [5.4e-15, 5.7e-15]}, "kT = 5 eV": {"value": 2.6e-14, "with_the_methods'_highest_and_lowest_ionisation_energies": [2.6e-14, 2.7e-14]}, "kT = 10 eV": {"value": 1e-13, "with_the_methods'_highest_and_lowest_ionisation_energies": [1e-13, 1e-13]}}, "on_G₀W₀'s_levels": {"G₀W₀_levels_[binding_eV,kinetic_eV,electrons,make-up]": [[8.0, 9.8, 2, "55% Sn 5p, 25% Sn 5s"], [10.2, 12.1, 2, "64% H 1s, 34% Sn 5p"], [11.0, 13.7, 2, "48% As 4p, 23% H 1s"], [14.2, 14.9, 4, "51% H 1s, 46% As 4p"], [15.4, 8.0, 2, "50% Sn 5s, 31% H 1s"], [21.8, 9.7, 2, "61% As 4s, 33% H 1s"]], "BEB_cross_section_Å²": {"10 eV": 0.795, "12 eV": 2.03, "15 eV": 3.95, "20 eV": 6.98, "30 eV": 10.2, "50 eV": 11.6, "70 eV": 11.2, "100 eV": 10.1, "200 eV": 7.17, "500 eV": 3.86, "1000 eV": 2.26}, "its_peak": {"eV": 51, "Å²": 11.6}, "BEB_rate_coefficient_for_Maxwellian_electrons_m³_per_s": {"kT = 2 eV": 1e-15, "kT = 3 eV": 5.9e-15, "kT = 5 eV": 2.8e-14, "kT = 10 eV": 1.1e-13}, "agreement": "Its first level, at 8.05 eV, is within 1% of ωB97M-V's vertical ionisation energy. Its peak is 7% above that on Hartree–Fock's levels, and its rate at kT = 3 eV is 7% above theirs."}, "in_ωB97M-V": {"dipole_moment_D": 3.12, "mean_polarisability_Å³": 13.2}, "atoms_in_ωB97X-D3(BJ)_Å": "Sn 0.000 0.000 0.000; H -0.342 -1.616 0.630; H -1.719 0.326 -0.250; As -0.664 0.688 2.560; H -0.915 2.135 2.885; H 0.313 0.406 3.668; H -1.890 0.115 3.215", "run_times": ["ωB97X-D3(BJ) relaxations of a neutral species, with its vibrations, and its single points in four functionals and with spin–orbit coupling, and its ions at that structure, its Hartree–Fock orbitals and its dipole in small fields, in PySCF (7 atoms): 281 s on 4 vCPUs (Intel Xeon).", "ωB97X-D3(BJ) single points of a neutral and its cation, with the neutral's Hartree–Fock orbitals and G0W0 levels, in PySCF (7 atoms): 48 s on 4 vCPUs (Intel Xeon)."]}